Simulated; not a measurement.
{"formula": "PuTcF7", "space_group": "P2_1", "property": "band gap", "method": {"name": "HSE06, without phonons or spin–orbit coupling", "program": "dft", "known_error": "We have no test on such magnets, and in our tests on four magnetic dioxides of actinides HSE06 missed the measured gap by 0.3 eV on average."}, "notes": ["HSE06 with spin–orbit coupling isn't set up here for magnets.", "Spin–orbit coupling, which is left out, splits a partly filled f shell, and may change this gap markedly.", "The remaining notes are on the crystal's structure and ground state.", "A partly filled 5f shell has several states in r²SCAN, and a calculation can end in one that is up to 0.1 eV per atom above the lowest, with another gap and another ranking of the magnetic orders.", "r²SCAN puts the filled 5f levels of plutonium too high and the empty ones too low, so the real gap may be much wider than r²SCAN's, as it was by 1.5 to 2 eV in our tests of three dioxides.", "The ground state's two gaps alone don't show whether spin–orbit coupling has inverted the bands.", "r²SCAN can choose the wrong magnetic order, or give one to a crystal that really has none."], "caution": "The crystal's structure or ground state is in some doubt; see the notes after the results.", "values": {"band_gap_eV": 2.23, "gap_type": "direct", "valence_top_at": "Γ", "conduction_bottom_at": "Γ", "least_direct_gap_eV": 2.23, "band_gap_with_spin_orbit_eV": null}, "structure": {"cell": {"a": 6.1, "b": 5.65, "c": 8.32, "beta": 101.01}, "sites": [["Pu", "2a", 0.1705, 0, 0.1858], ["Tc", "2a", 0.3014, 0.0096, 0.7199], ["F", "2a", 0.0664, 0.6752, 0.0235], ["F", "2a", 0.0375, 0.8156, 0.7129], ["F", "2a", 0.1196, 0.2933, 0.7157], ["F", "2a", 0.2487, 1.0035, 0.4836], ["F", "2a", 0.3621, 0.0209, 0.9589], ["F", "2a", 0.4398, 0.7088, 0.2827], ["F", "2a", 0.5032, 0.2339, 0.2675]], "relaxed_in": "r²SCAN", "starting_structure": "a guess, made by putting other elements into another crystal's structure, and relaxing or resizing it with learned potentials"}, "ground_state": {"method": "r²SCAN", "program": "dft", "energy_above_hull_meV_per_atom": 0, "band_gap_eV": 0.53, "band_gap_with_spin_orbit_eV": 0.31, "magnetic_order": "ferrimagnetic"}, "notes_on_the_results": {"notes": ["Both edges belong to the majority spin.", "The remaining notes are on the crystal's structure and ground state.", "The ground state's moments on plutonium are the spins alone, without the orbital moments that spin–orbit coupling brings. The real moments on plutonium, and their order, may be quite different, or they may vanish."]}, "run_times": {"this_property": ["HSE06 single point with band energies, 2 runs (18 atoms, 24 k-points, bands at 4 k-points, spin-polarised): 5.3 to 5.5 min each on 16 vCPUs (AMD EPYC).", "PBEsol+U single point, 2 runs (18 atoms, 12 k-points, spin-polarised): 24 s to 3.0 min each on 4 vCPUs (Intel Xeon).", "PBEsol+U search for the lowest filling of the orbitals (18 atoms, 12 k-points, spin-polarised, light settings): 4.0 min on 4 vCPUs (Intel Xeon).", "Together these used 3.4 vCPU-hours."]}}